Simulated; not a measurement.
{"formula": "FeTi4(PO4)6", "space_group": "C2", "property": "magnetic ground state among collinear orders", "method": {"name": "r²SCAN+U (U = 2.5 eV on Fe and 1.4 eV on Ti)", "program": "dft", "known_error": "On oxides and halides with a U in our tests, it told rightly whether a magnet has a net moment or is an antiferromagnet in 158 of 184, missed measured ordered moments by 0.3 μB on average, and gave an order to 10 of 11 that really have none. Its competing phases and elements may have used any of our builds. Put on one zero, their energies agreed within 0.13 meV per atom in nine of ten, but about one magnetic run in fifty ended in another state."}, "notes": ["The moments are spins alone, and a site's is that within a sphere whose radius is about 0.4 of its atom's shortest bond.", "This is the lowest state found from 13 collinear starts.", "In our tests on oxides, the gap in r²SCAN with a U missed measured ones by 0.5 eV on average, and was about as often too wide as too narrow.", "With a U, an order of the d orbitals can distort a crystal far more than it really does."], "caution": "Some of these results are doubtful; see the notes after them.", "values": {"magnetic_order": "ferromagnetic", "kind_of_order_is_decided_in_this_method": false, "net_moment_μB_per_formula_unit": 4.0, "magnetisation_T": 0.1, "site_moments_μB": {"Fe": 3.55}}, "structure": {"cell": {"a": 14.833, "b": 8.56, "c": 14.857, "beta": 109.3}, "sites": [["Fe", "4c", 0.1231, 0, 0.3732], ["Ti", "4c", 0.0522, 0.999, 0.1581], ["Ti", "4c", 0.0567, 0.5, 0.6677], ["Ti", "4c", 0.1957, 0.0016, 0.5843], ["Ti", "4c", 0.1957, 0.4991, 0.089], ["P", "2a", 0, 0.2886, 0], ["P", "2b", 0, 0.7885, 0.5], ["P", "4c", 0.102, 0.1381, 0.7432], ["P", "4c", 0.1088, 0.6501, 0.2558], ["P", "4c", 0.1438, 0.3571, 0.4998], ["P", "4c", 0.1448, 0.8548, 0.0007], ["P", "4c", 0.2475, 0.2111, 0.2579], ["O", "4c", 0.0098, 0.0511, 0.7415], ["O", "4c", 0.0134, 0.5879, 0.2573], ["O", "4c", 0.0167, 0.1835, 0.0886], ["O", "4c", 0.0383, 0.6895, 0.5888], ["O", "4c", 0.0554, 0.8874, 0.9131], ["O", "4c", 0.0679, 0.4176, 0.4113], ["O", "4c", 0.0792, 0.8961, 0.4853], ["O", "4c", 0.0843, 0.313, 0.7429], ["O", "4c", 0.0866, 0.3887, 0.0095], ["O", "4c", 0.1059, 0.8307, 0.2589], ["O", "4c", 0.1199, 0.0839, 0.6514], ["O", "4c", 0.1205, 0.3943, 0.5892], ["O", "4c", 0.1274, 0.5917, 0.1678], ["O", "4c", 0.1296, 0.9277, 0.0897], ["O", "4c", 0.1524, 0.1776, 0.4871], ["O", "4c", 0.1568, 0.6797, 0.0103], ["O", "4c", 0.1603, 0.1151, 0.2623], ["O", "4c", 0.1734, 0.5984, 0.7424], ["O", "4c", 0.1855, 0.0944, 0.8299], ["O", "4c", 0.1918, 0.6037, 0.3463], ["O", "4c", 0.2219, 0.3128, 0.17], ["O", "4c", 0.2241, 0.813, 0.6512], ["O", "4c", 0.2325, 0.9293, 0.9888], ["O", "4c", 0.2432, 0.4313, 0.5124]], "relaxed_in": "r²SCAN+U (U = 2.5 eV on Fe and 1.4 eV on Ti)", "starting_structure": "a calculated one from the Materials Project"}, "ground_state": {"method": "r²SCAN+U", "program": "dft", "energy_above_hull_meV_per_atom": 0}, "notes_on_the_results": {"notes": ["The lowest orders that were compared lie within 1 meV per magnetic atom of each other, so in this method the crystal would order only below about 10 K, if at all, unless other pairs of spins couple more strongly.", "The crystal's relaxation began in space group R32 with 70 atoms in the primitive cell, and didn't keep that symmetry.", "The magnetic order is undecided, since the lowest states are too close to rank with confidence. One of them has opposed spins and no net moment, and the values are for another.", "The electrons with a U may settle in several states, and this is the lowest that a search found in this cell. The orbitals with a U have less symmetry than the starting structure, and the atoms were free to follow."]}}